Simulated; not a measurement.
{"formula": "AgCuCdSiS4", "space_group": "I-4", "property": "point defect", "of": {"defect": "Al on Si's site"}, "method": {"name": "r²SCAN supercell at one k-point, searched from several starting structures in PBEsol, corrected for its size, and set against HSE06's band edges", "program": "VASP 6.6.1, with our DFT code for the band edges and the permittivity, and pydefect 0.10.1 for the correction", "known_error": "Twenty-four acceptors' levels were 0.26 eV from measured ones on average, and mostly too deep; formation energies were 0.5 eV off for Schottky and Frenkel pairs, nearly all in halides, and a like calculation of neutral oxygen vacancies was 0.8 eV off."}, "notes": ["Charges from +1 to −1 were calculated, in a supercell of 48 atoms whose images lie 10.3 Å apart. There, at one mean-value k-point, away from Γ, VASP relaxed eight defect structures with PBEsol, and then, with r²SCAN, the best at each charge that the defect held. A relaxation stops, often at its first step in the second functional, once it is predicted to gain under 4 meV more in the first or 8 meV in the second, and that gain is counted. One that runs out of steps may have up to 50 meV left. The size correction (after Kumagai and Oba) uses a static permittivity of 8.5 to 9.9 by axis.", "The remaining notes are on the crystal's structure and ground state.", "r²SCAN puts Cu's and Ag's filled d levels too high, so such a compound's gap is typically 0.6 to 1.1 eV too narrow, and can close."], "caution": "Some of these results are doubtful; see the notes after them.", "values": {"host_band_gap_eV": 2.12, "stable_charges": [0, -1], "transition_levels": [{"charges": "0/-1", "above_valence_band_eV": 0.17, "below_conduction_band_eV": 1.95, "kind": "probably a shallow acceptor"}], "formation_energy_with_fermi_level_at_valence_band_top_eV": {"0": 1.18, "-1": 1.34}, "formation_energy_with_fermi_level_in_mid_gap_eV": 0.29, "growth_for_these_energies": {"favours_the_defect": "most", "chemical_potentials_from_elements_at_0_K_eV": {"Al": -2.65, "Si": -1.47}, "in_equilibrium_with": ["the phases into which the crystal would decompose, in its place", "solid Ag₂CdSiS₄ (structure by analogy)", "solid Cu₂CdSiS₄ from the Materials Project", "solid CdS from the Materials Project", "solid AgAlS₂ from the Materials Project", "solid Cu₃SiS₄ from Alexandria"]}, "unpaired_electrons": {"0": 1, "-1": 0}}, "structure": {"cell": {"a": 5.555, "c": 10.663}, "sites": [["Ag", "2a", 0, 0, 0], ["Cu", "2b", 0, 0, 0.5], ["Cd", "2c", 0, 0.5, 0.25], ["Si", "2d", 0, 0.5, 0.75], ["S", "8g", 0.1992, 0.2644, 0.6291]], "relaxed_in": "r²SCAN", "starting_structure": "a calculated one from the Open Quantum Materials Database"}, "ground_state": {"method": "r²SCAN", "program": "our DFT code", "energy_above_hull_meV_per_atom": 11, "magnetic_order": "none"}, "notes_on_the_results": {"notes": ["Aligned by the mean electrostatic potential, HSE06's valence-band top lies 0.68 eV below r²SCAN's, and its conduction-band bottom 0.17 eV above r²SCAN's, whose gap is 1.27 eV with the supercell's settings. Unless it is said below, a deep level stays put while those edges move, so its depth changes by that edge's shift.", "At a charge of 0 the hole has a wide orbital made of the band's own states, so that hole's energy is counted from the valence-band top, and moves with it from r²SCAN to HSE06.", "At a charge of −1, it has 4 S at 2.24 Å, where Si had 4 S at 2.14 Å. At a charge of 0, with one unpaired electron and 45% of the atoms' spin on five Cu, it has 4 S at 2.25 Å, where Si had 4 S at 2.14 Å.", "These energies put the crystal 11 meV per atom above its competing phases of other formulas, which is within the functional's error, so it is taken as level with them, which narrows the chemical potentials' range or fixes them.", "The following capture's numbers are only for information, and aren't settled, since a carrier has a wide orbital, which so small a cell confines. At a charge of 0 the defect can capture an electron from the conduction-band bottom, which frees 1.95 eV. The atoms then move, by 0.5 amu^½ Å in mass-weighted distance, and give 0.08 eV to phonons, so the emission peaks at 1.86 eV. Of that relaxation, 0.07 eV is the correction for the cell's size, mostly for the ions' polarisation beyond it. The motion and its forces are only those within the cell. They relax too little within the cell for the phonons' energy to be told from noise, but by a classical estimate the band is 0.15 eV wide at half its height at 300 K. The two states' parabolas cross 10.4 eV up, which is the classical barrier to capture without light. Any error in HSE06's gap passes into these energies.", "With the Fermi level less than 0.77 eV below the conduction-band bottom its energy is below zero, so it would form until it had pushed the Fermi level back.", "The level (0/−1) is probably shallow, since nearly all of its depth is the correction for the cell's size. Only the nearest neighbours are listed, so longer bonds may be left out."]}, "run_times": {"this_property": ["Our DFT code, r²SCAN single point (8 atoms, 4×4×4 k-mesh): 8 s on 4 vCPUs (AMD EPYC).", "Our DFT code, HSE06 single point with band energies (8 atoms, 5×5×5 k-mesh, bands at 1 k-point): 57 s on 16 vCPUs (AMD EPYC).", "Our DFT code, r²SCAN single point with band energies (8 atoms, 128 k-points, bands at 4 k-points): 10 s on 4 vCPUs (AMD EPYC).", "Our DFT code, r²SCAN DFPT Γ-point phonons, permittivity and Born charges with their ground state (8 atoms, 128 k-points, further k-points of its own for the field's response): 43 s on 16 vCPUs (AMD EPYC).", "pydefect, finite-size charge corrections, 9 runs: 2 to 3 s each on 4 vCPUs (AMD EPYC), summing to 23 s.", "Its runs, timed or not, include those on the perfect crystal, and any on an element, but not those behind its hull of competing phases."]}}